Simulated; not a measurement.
{"formula": "AgSbTe2", "space_group": "R-3m", "property": "relaxed structure and formation energy", "method": {"name": "r²SCAN+rVV10", "program": "dft"}, "notes": ["A learned potential took the relaxation's first steps, and DFT finished it. No distortion of lower symmetry was looked for, except any that an order of spins or orbitals brings, so the crystal may be unstable against one.", "The values with spin–orbit coupling rest on a further run, with no atom moved. All the others leave it out.", "The hull is built from a list of measured and predicted phases of these elements, in the same method. Most of those were relaxed by a learned potential and then loosely by DFT, which in a few left the potential's cell as it was.", "In our tests the cohesive energies of 22 transition metals missed by 0.4 eV per atom on average, and a compound carries its elements' errors in proportion.", "The states at the Fermi level are averaged over about 0.1 eV.", "The formation energy is relative to fcc Ag, rhombohedral Sb and trigonal Te.", "r²SCAN+rVV10 puts Cu's and Ag's filled d levels too high, so such a compound's gap is typically 0.6 to 1.1 eV too narrow, and can close."], "caution": "Some of these results are doubtful; see the notes after them.", "structure": {"cell": {"a": 4.314, "c": 20.698}, "sites": [["Ag", "3a", 0, 0, 0], ["Sb", "3b", 0, 0, 0.5], ["Te", "6c", 0, 0, 0.2541]], "relaxed_in": "r²SCAN+rVV10", "before_relaxation": {"source": "a guess, made by putting other elements into another crystal's structure, and relaxing or resizing it with learned potentials", "space_group": "C2/c", "cell": {"a": 14.305, "b": 4.66, "c": 14.681, "beta": 97.83}, "sites": [["Ag", "4a", 0, 0, 0], ["Ag", "4e", 0, 0.4759, 0.25], ["Sb", "8f", 0.2431, 0.0125, 0.8724], ["Te", "8f", 0.1051, 0.4068, 0.9257], ["Te", "8f", 0.1318, 0.065, 0.1901]]}}, "values": {"formation_energy_eV_per_atom": -0.1, "energy_above_hull_meV_per_atom": 11, "cohesive_energy_eV_per_atom": 2.84, "band_gap_eV": 0.0, "states_at_fermi_level_per_eV_per_atom": 0.25, "unenhanced_sommerfeld_coefficient_mJ_per_K2_per_mol_of_atoms": 0.58, "density_g_per_cm3": 7.24, "volume_Å3_per_atom": 27.8, "magnetic_order": "none", "formation_energy_with_spin_orbit_eV_per_atom": -0.091, "band_gap_with_spin_orbit_eV": 0.0, "states_at_fermi_level_with_spin_orbit_per_eV_per_atom": 0.25, "dimensions_of_bonding": 3, "is_polar": false, "nearest_neighbours_Å": {"Ag–Te": 2.98, "Sb–Te": 3.08}, "neighbours": {"Ag": "6 Te at 2.98 Å [AgTe₆ octahedron]", "Sb": "6 Te at 3.08 Å [SbTe₆ octahedron]", "Te": "3 Ag at 2.98 Å and 3 Sb at 3.08 Å"}, "lowest_mixture_of_other_formulas": [{"formula": "Sb2Te3", "space_group": "R-3m", "share_of_atoms": 0.625, "formation_energy_eV_per_atom": -0.128, "structure_is_from": "the Materials Project"}, {"formula": "Ag2Te", "space_group": "P2_1/c", "share_of_atoms": 0.375, "formation_energy_eV_per_atom": -0.081, "structure_is_from": "the Materials Project"}], "energy_above_that_mixture_meV_per_atom": 11}, "measured": ["Measured on AgSbTe2 (Fm-3m): band gap 0.01 eV (very narrow gap, indirect).", "Measured on AgSbTe2 (alloy, Fm-3m): band gap 0.38 eV (infrared diffuse reflectance edge).", "Measured on AgSbTe2 (Fm-3m): density 7.12 g/cm³ (X-ray density).", "Measured on AgSbTe2 (Fm-3m): density 7.12 g/cm³ (composition possibly Ag19Sb29Te52).", "Measured on AgSbTe2 (Fm-3m): formation enthalpy -44.5 kJ/mol (298 K, EMF).", "Measured on AgSbTe2 (P4/mmm): volume 27.91 Å³/atom (293 K, diffraction)."], "notes_on_the_results": {"notes": ["The crystal's relaxation moved far from the starting structure.", "The crystal's relaxation began in space group C2/c with 16 atoms in the primitive cell, and ended within 0.03 Å of the higher symmetry of space group R-3m.", "Through its 6 Te, Ag shares edges with 6 Ag and 6 Sb, and corners with 6 Sb. Through its 6 Te, Sb shares edges with 6 Ag and 6 Sb, and corners with 6 Ag.", "Another structure of this formula, one built by analogy in space group C2/c, lies 6 meV per atom above the crystal.", "The relaxed crystal is itself among the listed phases, one from the Materials Project, and the Materials Project or the COD lists a sample in that entry's space group, which needn't be the relaxed crystal's.", "No lower state came from starting with parallel spins.", "It has no gap, as the valence and conduction bands overlap, by at least 0.45 eV.", "With spin–orbit coupling it has no gap, as the valence and conduction bands overlap by at least 0.45 eV. Without it there is none, as they overlap by at least 0.45 eV. The two overlaps come from different k-points, so a change in them needn't all be the coupling's."], "on_the_method": {"known_error": "On compounds with a large volume per atom in our tests, it missed measured formation enthalpies by 0.06 eV per atom and volumes by 1.7% on average. Its competing phases and elements may have used any of our builds. Put on one zero, their energies agreed within 0.13 meV per atom in nine of ten, but about one magnetic run in fifty ended in another state."}}, "run_times": {"relaxation_and_ground_state": ["The learned potential PET-MAD, first guess at the structure, which DFT may not use (16 atoms): 11 s on 4 vCPUs (Intel Xeon).", "r²SCAN+rVV10 single point, 4 runs (16 atoms): from 8 s (80 k-points, light settings) to 16 s (80 k-points, spin-polarised, light settings) on 16 vCPUs (AMD EPYC), summing to 44 s.", "r²SCAN+rVV10 single point, 4 runs (4 atoms): from 5 s (256 k-points, light settings) to 11 s (256 k-points, spin-polarised, light settings) on 4 vCPUs (Intel Xeon), summing to 31 s.", "r²SCAN+rVV10 relaxation, 4 runs: from 8 s (4 atoms, 2,048 k-points, 5 steps) to 35 s (16 atoms, 48 k-points, 10 steps) on 16 vCPUs, summing to 80 s.", "r²SCAN+rVV10 relaxation (4 atoms, 392 k-points, 5 steps): 17 s on 4 vCPUs (Intel Xeon).", "r²SCAN+rVV10 single point with band energies, 3 runs (4 atoms, 500 k-points): from 12 s (bands at 37 k-points) to 19 s (bands at 213 k-points) on 4 vCPUs (Intel Xeon), summing to 45 s.", "r²SCAN+rVV10 single point with band energies (4 atoms, 500 k-points, bands at 664 k-points): 5 s on 16 vCPUs (AMD EPYC).", "r²SCAN+rVV10 single point with density of states (4 atoms, 1,323 k-points): 10 s on 4 vCPUs (Intel Xeon).", "r²SCAN+rVV10+SOC single point with density of states (4 atoms, 1,323 k-points): 15 s on 16 vCPUs (AMD EPYC).", "r²SCAN+rVV10+SOC single point with band energies (4 atoms, 1,323 k-points, bands at 11 k-points): 11 s on 16 vCPUs (AMD EPYC).", "Together these used 49 vCPU-minutes."]}}